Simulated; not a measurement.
{"property": "binding energies and charge levels of a defect pair", "host": "In₀.₅Ga₀.₅As, with In and Ga in alternate (001) planes (the real alloy is mostly random)", "formula": "InGaAs2", "space_group": "P-4m2", "defect": "Te on a site of As next to a vacancy of As", "symbol": "Te_As–v_As", "method": "The defects' values and the gaps are calculated by DFT, and not measured. The main ones are the hybrid HSE06's, with r²SCAN's beside them where those were obtained. The program is the DFT code, a plane-wave PAW code, at 420 eV, with one mean-value k-point in each supercell. In every functional the cell is held at r²SCAN's lattice, and the host's sites and the distances between them are r²SCAN's. At each charge r²SCAN relaxed many starts in the small cell (sites, bonds made or broken, spins and random moves), and the best of those in the main cell. HSE06 then relaxed the best few at the charges that might be stable, with further starts where a carrier might settle on one atom. In the main cell the lowest states' energies add r²SCAN's change from that k-point to a 2×2×2 mesh. Charged cells have Kumagai and Oba's correction (Phys. Rev. B 89, 195205), by our own code, with the static permittivity. Band edges are the perfect crystal's in the same functional, a hybrid's from a coarse mesh plus r²SCAN's change to a fine one, and they aren't shifted to the measured gap. As a check of the size, r²SCAN's lowest structures were relaxed again in the large cell. There is no spin–orbit coupling, dispersion term or vibrational energy. Each run's spin is collinear and fixed. Open shells with no net spin were tried only on dangling bonds in a covalent crystal, or where some moments had turned over by themselves. Holes on separate anions were mostly tried only with parallel spins, so their net spin is undecided.", "known_error": "Against 60 measured levels of pairs, most of them in Si and none a deep one in an oxide, this method's HSE06 missed by 0.09 eV on average and by at most 0.42, so close levels or spins may be in the wrong order, and 14 of the 60 came out metastable or at or beyond a band's edge. Against 18 measured binding energies HSE06 missed by 0.21 eV on average and by at most 0.74, nearly always binding too strongly. Other functionals' values weren't checked against measurements. Levels in wide-gap oxides and nitrides are probably less sure, since they move with the share of exact exchange. The large cell moved about 95% of r²SCAN's levels and bindings by 0.09 eV or less, though it tends to move a layered host's further. Searching 61 defects again, with three times the random moves, found a lower state in HSE06 for 5 of them, by 0.2 to 0.5 eV, and at 7 of 183 stable charges.", "definitions": "The two parts are nearest neighbours of their kinds of site, and an interstitial lies beside its partner or on an atom beside it. A binding energy is the separate parts' energy less the pair's, so it's positive where they attract. At a fixed charge the parts share it in the cheapest way that their counted states allow, which may leave a hole (h⁺) or an electron (e⁻) to the crystal. At a given Fermi level each has its own stable charge, and electrons come and go at that level. A neutral defect is the lowest of its neutral state and its charged ones with their carriers given to the crystal, at the band's edge or self-trapped. Each charge has the lowest sites, shape and spin that were found for it, so a level may join states on unlike sites. Levels are thermodynamic. Stable charges, structures and unlabelled values are HSE06's. A level at or just beyond an edge is of a localised state, and may lie inside the real gap, above all where HSE06's is too narrow. Another functional's values are for the same charges, from its own valence band, and may lie outside its own gap. They're left out where no such state was obtained in it, or its lowest isn't counted. A state isn't counted if a carrier has over 30% of its weight spread on the far half of the atoms, so shallow, hydrogen-like levels are missing, and such a donor or acceptor shows as charged across the gap. Nor is one in which the host breaks down at an extreme charge, by joining its anions with more holes than the parts bring or by further atoms leaving their sites, though most that have a milder charge's shape do count, as do most pairs with v_O at +2. Such states weren't searched in full. A state's energy is its cell's less the perfect cell's, with its electrons exchanged at the valence band's top and no reservoir for its atoms. Its nearest atoms are in Å from its middle. An atom's moment is the spin in its share of the cell, which can be a neighbour's dangling bond's. A small v is a vacancy.", "notes_with_values_in_HSE06_unless_they_name_another_method": [], "band_gap_eV": {"HSE06": 0.63, "r2SCAN": 0.29}, "binding_energies": {"at_fixed_charge": [{"reaction": "Te_As(+1) + v_As(+1) → Te_As–v_As(+2)", "binding_eV": {"HSE06": -0.01, "r2SCAN": 0.0, "r2SCAN_in_the_large_cell": 0.0}}, {"reaction": "Te_As(+1) + v_As(+1) + 2 e⁻ → Te_As–v_As(0)", "binding_eV": {"HSE06": 0.06}}], "by_fermi_level_in_HSE06": [{"fermi_level": "the valence band's top", "reaction": "Te_As(+1) + v_As(+1) → Te_As–v_As(+2)", "binding_eV": {"HSE06": -0.01}}, {"fermi_level": "mid-gap", "reaction": "Te_As(+1) + v_As(+1) → Te_As–v_As(+2)", "binding_eV": {"HSE06": -0.01}}, {"fermi_level": "the conduction band's bottom", "reaction": "Te_As(+1) + v_As(+1) + 2 e⁻ → Te_As–v_As(0)", "binding_eV": {"HSE06": 0.06}}], "between_neutral_defects_in_HSE06": {"binding_eV": {"HSE06": 0.06}, "with_their_carriers_in_the_crystal": ["Te_As(+1)", "v_As(+1)"]}}, "stable_charges_in_HSE06": [2, 0], "charge_transition_levels": [{"transition": "(+2/0)", "above_valence_band_eV": {"HSE06": 0.59, "r2SCAN": 0.35, "r2SCAN_in_the_large_cell": 0.36}, "below_conduction_band_in_HSE06_eV": 0.04}], "levels_of_metastable_charges_between": [{"transition": "(+1/0)", "above_valence_band_eV": {"HSE06": 0.53, "r2SCAN": 0.33}, "below_conduction_band_in_HSE06_eV": 0.1}], "parts_alone": {"Te_As": {"stable_charges_in_HSE06": [1], "charge_transition_levels": []}, "v_As": {"stable_charges_in_HSE06": [1], "charge_transition_levels": []}}, "states": [{"method": "HSE06, with r²SCAN's change to the finer mesh in its energy", "charge": 2, "stable_for_fermi_levels_eV": [0.0, 0.59], "net_spin_μB": 0, "structure": "One Te lies on a 4-fold site of As, with 2 Ga at 2.71 to 2.75 Å and 2 In at 2.82 to 2.92 Å. A 4-fold site of As is empty, 4.26 Å from the Te. Of the host's other atoms, these have drawn together: In–In from 4.15 to 3.07 Å.", "energy_eV": {"HSE06": 2731.687}, "of_which_Kumagai_Oba_correction_eV": 0.241, "nearest_atoms": ["Te -1.03 1.01 1.57", "In -0.40 -1.17 -0.27", "In 2.66 -1.03 -0.05", "Ga 1.20 1.09 3.12", "Ga -3.31 1.06 3.11", "In -1.08 3.31 -0.06", "Ga 1.03 1.53 -3.21", "Ga 1.03 -3.57 -3.21"], "next_state_found": {"method": "HSE06", "higher_by_eV": {"HSE06": 0.36}, "net_spin_μB": 0, "structure": "One Te lies on a 4-fold site of As, with 2 Ga at 2.63 to 2.75 Å and 2 In at 2.88 Å. A 4-fold site of As is empty, 4.23 Å from the Te. Of the host's other atoms, these have drawn together: In–In from 4.15 to 3.07 Å."}}, {"method": "HSE06, with r²SCAN's change to the finer mesh in its energy", "charge": 1, "stable_for_fermi_levels_eV": null, "net_spin_μB": 1, "structure": "One In lies between the sites, with 2 As at 2.74 to 2.79 Å, 1 Ga at 3.05 Å, 1 In at 3.06 Å and 1 Te at 3.20 Å. One Te lies on a 4-fold site of As, with 2 Ga at 2.70 to 2.74 Å and 2 In at 2.81 to 3.20 Å. A 4-fold site of In is empty, 1.12 Å from the In and 2.37 Å from the Te. A 4-fold site of As is empty, 1.63 Å from the In and 4.12 Å from the Te. The two empty sites are 2.62 Å apart. Those two atoms are 3.20 Å apart. Its largest moments, in μB, are 0.25 on Ga, 0.13 on In and 0.12 on In.", "energy_eV": {"HSE06": 2732.336}, "of_which_Kumagai_Oba_correction_eV": 0.043}, {"method": "HSE06, with r²SCAN's change to the finer mesh in its energy", "charge": 0, "stable_for_fermi_levels_eV": [0.59, 0.63], "net_spin_μB": 0, "structure": "One In lies between the sites, with 1 Ga at 2.71 Å, 2 As at 2.78 to 2.82 Å, 1 In at 2.96 Å and 1 Te at 3.44 Å. One Te lies on a 4-fold site of As, with 2 Ga at 2.70 Å and 2 In at 2.80 to 3.44 Å. A 4-fold site of In is empty, 1.35 Å from the In and 2.36 Å from the Te. A 4-fold site of As is empty, 1.49 Å from the In and 4.13 Å from the Te. The two empty sites are 2.62 Å apart. Those two atoms are 3.44 Å apart.", "energy_eV": {"HSE06": 2732.867}, "of_which_Kumagai_Oba_correction_eV": 0, "nearest_atoms": ["In 0.17 -0.87 -0.59", "Te -0.73 1.53 1.70", "In 2.95 -0.17 0.15", "As -2.50 -0.36 -1.33", "As -0.65 -2.30 1.66", "Ga 1.06 -2.50 -2.56", "Ga 1.43 1.77 3.29", "Ga -2.92 1.77 3.27", "In -0.79 3.90 0.21", "Ga 1.35 2.12 -2.89"], "next_state_found": {"method": "HSE06, with r²SCAN's change to the finer mesh in its energy", "higher_by_eV": {"HSE06": 0.08}, "net_spin_μB": 0, "structure": "One In lies between the sites, with 2 Ga at 2.76 to 2.83 Å, 2 As at 2.77 to 3.12 Å and 1 Te at 3.43 Å. One Te lies on a 4-fold site of As, with 2 Ga at 2.67 to 2.72 Å and 2 In at 2.81 to 3.43 Å. A 4-fold site of In is empty, 1.51 Å from the In and 2.36 Å from the Te. A 4-fold site of As is empty, 1.23 Å from the In and 4.10 Å from the Te. The two empty sites are 2.62 Å apart. Those two atoms are 3.43 Å apart."}}], "search": {"charges_tried": [-2, -1, 0, 1, 2, 3, 4, 5, 6], "r2SCAN_relaxations_in_the_small_cell": 431, "r2SCAN_relaxations_in_the_main_cell": 85, "HSE06_relaxations": 16}, "host_crystal": {"lattice": "relaxed in r²SCAN", "primitive_cell_Å": ["4.1527 0.0000 0.0000", "0.0000 4.1527 0.0000", "0.0000 0.0000 5.9236"], "atoms_Å": ["In 0.0000 0.0000 0.0000", "Ga 2.0764 2.0764 2.9618", "As 0.0000 2.0764 1.5987", "As 2.0764 0.0000 4.3249"], "static_permittivity_in_r2SCAN_xx_yy_zz": [13.7, 13.7, 13.3], "supercells": {"small": {"atoms": 64, "nearest_image_Å": 11.7}, "main": {"atoms": 216, "nearest_image_Å": 17.6, "matrix": [[3, -3, 0], [3, 3, 0], [0, 0, 3]], "k_point": [0.23, -0.23, -0.25]}, "large": {"atoms": 408, "nearest_image_Å": 24.2}}}, "run_times": ["search of many r²SCAN relaxations, four at a time, in the small cell, 14 runs (63 to 64 atoms): 1,229 to 3,716 s each on 16 vCPUs (AMD EPYC).", "r²SCAN relaxation, in the main cell, 89 runs: 7 to 27 s each on one H100.", "HSE06 band edges, in the primitive cell (4 atoms): 13 s on 32 vCPUs (AMD EPYC).", "r²SCAN band edges, in the primitive cell, 2 runs (4 atoms): 5 to 14 s each on 32 vCPUs (AMD EPYC).", "HSE06 relaxation, in the main cell, 17 runs: 20 to 68 s each on one H100.", "r²SCAN single point, in the main cell on 2×2×2 k-points, 27 runs: 12 to 25 s each on one H100.", "r²SCAN single point, in the main cell, 8 runs: 5 to 9 s each on one H100.", "r²SCAN relaxation, in the large cell, 3 runs: 15 to 20 s each on one H100."]}